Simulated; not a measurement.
{"formula": "CsYMgSe3", "space_group": "Cmcm", "property": "electric field gradients and quadrupole couplings", "method": {"name": "r²SCAN+rVV10", "program": "our DFT code", "known_error": "In our tests on 74 crystals, 83 quadrupole couplings of various elements lay typically 10% from the measured ones, and within 25% four times in five, though small ones can be far off."}, "notes": ["The gradients are for atoms at rest. Vzz is the tensor's principal value of largest size. A coupling is the size of eQVzz/h, for the isotope's tabulated quadrupole moment Q (Stone, IAEA, INDC(NDS)-0833, 2021). A site's number counts its element's sites in the structure's order.", "The remaining notes are on the crystal's structure and ground state.", "The gap in r²SCAN+rVV10 is typically 20 to 30% too narrow, by our tests."], "structure": {"cell": {"a": 4.232, "b": 15.783, "c": 11.122}, "sites": [["Cs", "4c", 0, 0.2607, 0.25], ["Y", "4a", 0, 0, 0], ["Mg", "4c", 0, 0.5409, 0.25], ["Se", "4c", 0, 0.9468, 0.25], ["Se", "8f", 0, 0.381, 0.5522]], "relaxed_in": "r²SCAN+rVV10", "starting_structure": "a calculated one from the Alexandria database"}, "values": {"sites": {"Cs": {"Vzz_1e21_V_per_m2": 5.43, "asymmetry": 0.02, "isotope": "133Cs", "quadrupole_coupling_size_MHz": 0.451, "highest_NQR_line_MHz": 0.097}, "Y": {"Vzz_1e21_V_per_m2": 3.99, "asymmetry": 0.44}, "Mg": {"Vzz_1e21_V_per_m2": -1.25, "asymmetry": 0.2, "Vzz_axis": "along c", "isotope": "25Mg", "quadrupole_coupling_size_MHz": 6.02, "highest_NQR_line_MHz": 1.79}, "Se1": {"Vzz_1e21_V_per_m2": 2.46, "asymmetry": 0.59}, "Se2": {"Vzz_1e21_V_per_m2": 4.99, "asymmetry": 0.24}}}, "ground_state": {"method": "r²SCAN+rVV10", "program": "our DFT code", "energy_above_hull_meV_per_atom": 12, "magnetic_order": "none"}, "repeats": [{"of": "a calculation of field gradients", "report": ["Electric field gradients at Mg, by VASP in r²SCAN+rVV10, for the crystal at rest. Vzz is the tensor's principal value of largest size, in 10²¹ V/m², and η its asymmetry. C_Q is the size of eQVzz/h, for ²⁵Mg, which has spin 5/2 and Q = +199 mb. Every atom is held where it was in our DFT code's calculation of the field gradients.", "Mg: Vzz = −1.42 along c and η = 0.21, so ²⁵Mg has C_Q = 6.81 MHz and its highest NQR line at 2.03 MHz.", "Vzz at other sites: Cs +5.46, Y +3.72, Se1 +2.34, Se2 +4.75.", "In our tests in r²SCAN, gradients of over 10²¹ V/m² differed between the two codes by 2.5% in the median, and by 14% or more at one site in ten.", "The number of sites follows from the structure, which the repeat holds, so it isn't checked."]}], "run_times": {"this_property": ["Our DFT code, r²SCAN+rVV10 single point with electric field gradients (12 atoms, 120 k-points): 23 s on 4 vCPUs (AMD EPYC)."]}}